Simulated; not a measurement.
{"formula": "PbSe", "space_group": "Fm-3m", "property": "point defect", "of": {"defect": "interstitial Pb"}, "method": {"name": "r²SCAN+rVV10 supercell at one k-point, searched from several starting structures in PBEsol, corrected for its size, and set against HSE06's band edges, with the energies of the states that are stable or nearly so from a larger supercell of 128 atoms", "program": "VASP 6.6.1, with our DFT code for the band edges and the permittivity, and pydefect 0.10.1 for the correction", "known_error": "This sort of defect wasn't checked systematically, but donors' levels deeper than 0.1 eV were 0.4 eV from measured ones on average, and anion vacancies' 0.6 eV; formation energies were 0.5 eV off for Schottky and Frenkel pairs, nearly all in halides, and a like calculation of neutral oxygen vacancies was 0.8 eV off; those tests had no larger supercell."}, "notes": ["Only the nearest neighbours are listed, so longer bonds may be left out.", "The remaining notes are on the crystal's structure and ground state.", "Without spin–orbit coupling, the gap in r²SCAN+rVV10 of a compound of Pb, Bi or Po can be far wider than the real one, as it is in PbTe and Bi₂Te₃.", "With spin–orbit coupling a gap in r²SCAN+rVV10 is usually too narrow, so it needn't be nearer the real one than the gap without."], "caution": "Some of these results are doubtful; see the notes after them.", "values": {"host_band_gap_eV": 0.72, "stable_charges": [2, 1, 0], "further_charges_may_be_stable": true, "transition_levels": [{"charges": "+2/+1", "above_valence_band_eV": 0.72, "below_conduction_band_eV": 0.0, "kind": "shallow donor"}, {"charges": "+1/0", "above_valence_band_eV": 0.72, "below_conduction_band_eV": 0.0, "kind": "shallow donor"}], "formation_energy_with_fermi_level_at_valence_band_top_eV": {"+2": 1.18, "+1": 1.9, "0": 2.62}, "formation_energy_with_fermi_level_in_mid_gap_eV": 1.9, "growth_for_these_energies": {"favours_the_defect": "most", "chemical_potentials_from_elements_at_0_K_eV": {"Pb": 0.0}, "in_equilibrium_with": ["elemental Pb"]}, "opposite_growth": {"chemical_potentials_from_elements_at_0_K_eV": {"Pb": -1.34}, "in_equilibrium_with": ["elemental Se"], "adds_to_formation_energy_eV": 1.34}}, "structure": {"cell": {"a": 6.14}, "sites": [["Pb", "4a", 0, 0, 0], ["Se", "4b", 0.5, 0.5, 0.5]], "relaxed_in": "r²SCAN+rVV10", "starting_structure": "a measured one from the Crystallography Open Database"}, "ground_state": {"method": "r²SCAN+rVV10", "program": "our DFT code", "energy_above_hull_meV_per_atom": 0, "magnetic_order": "none"}, "notes_on_the_results": {"notes": ["Charges from +4 to 0 were calculated, in a supercell of 54 atoms whose images lie 13.0 Å apart. There, at one mean-value k-point, away from Γ, VASP relaxed five defect structures with PBEsol, and then, with r²SCAN+rVV10, the best at each charge that the defect held. A relaxation stops, often at its first step in the second functional, once it is predicted to gain under 4 meV more in the first or 8 meV in the second, and that gain is counted. One that runs out of steps may have up to 50 meV left. The size correction (after Kumagai and Oba) uses a static permittivity of over 200.", "Aligned by the mean electrostatic potential, HSE06's valence-band top lies 0.11 eV below r²SCAN+rVV10's, and its conduction-band bottom 0.04 eV above r²SCAN+rVV10's, whose gap is 0.57 eV with the supercell's settings. Spin–orbit coupling is left out, and may narrow that gap by up to about 1 eV. Unless it is said below, a deep level stays put while those edges move, so its depth changes by that edge's shift.", "With r²SCAN+rVV10, VASP also relaxed the states that are stable or nearly so in a larger supercell, of 128 atoms whose images lie 17.4 Å apart, and corrected them likewise. That changed their energies by −0.01 eV at +2, +0.13 eV at +1 and +0.21 eV at 0. The results include those changes, while the structures and any other state's energy are the first cell's. Counting from the valence-band top, the first cell alone gave (+2/0) at 0.68 eV.", "The level (+2/+1) is shallow: no deeper state of its electron was found by a search that began in PBEsol, and a hydrogen-like model with a calculated band mass of 0.17 free-electron masses binds it by under 0.01 eV. The level (+1/0) is shallow: no deeper state of its electron was found by a search that began in PBEsol, and a hydrogen-like model with a calculated band mass of 0.17 free-electron masses binds it by under 0.01 eV.", "At a charge of +2, it has 4 Se at 2.86 to 2.95 Å and 4 Pb at 3.09 to 3.19 Å.", "At a charge of 0 it or the atoms near it can rearrange, but the best such structure that was found misses being stable by 0.16 eV where it comes nearest: it has 3 Se at 2.84 to 2.91 Å and 4 Pb at 2.98 to 3.32 Å, and one Pb atom has moved 1.4 Å away from it.", "No run was made at a negative charge, since the search stops where PBEsol shows no level of the defect's own for more electrons, so such a state isn't ruled out.", "The remaining notes are on the crystal's structure and ground state.", "An estimate puts this formula's other structure higher. It rests on a stored DFT result in our DFT code's r²SCAN+rVV10."]}, "run_times": {"this_property": ["Our DFT code, r²SCAN single point, 2 runs (2 atoms): 3 s (6×6×6 k-mesh) and 5 s (9×9×9 k-mesh) on 4 vCPUs.", "Our DFT code, r²SCAN single point with band energies, 3 runs (2 atoms, 7×7×7 k-mesh): from 3 s (bands at 3 k-points) to 5 s (bands at 4 k-points) on 4 vCPUs, summing to 13 s.", "Our DFT code, HSE06 single point (2 atoms, 6×6×6 k-mesh): 5 s on 16 vCPUs (AMD EPYC).", "Our DFT code, r²SCAN DFPT Γ-point phonons, permittivity and Born charges with their ground state (2 atoms, 9×9×9 k-mesh, 9×9×9 k-mesh for the density and further k-points of its own for the field's response): 30 s on 4 vCPUs (Intel Xeon).", "Our DFT code, r²SCAN DFPT Γ-point phonons with their ground state (2 atoms, 14×14×14 k-mesh): 6 s on 16 vCPUs (AMD EPYC).", "pydefect, finite-size charge corrections, 8 runs: 1 to 3 s each on 4 vCPUs, summing to 16 s.", "Its runs, timed or not, include those on the perfect crystal, and any on an element, but not those behind its hull of competing phases."]}}